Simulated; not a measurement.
{"material": "amorphous Ge₂₅Sb₁₅Te₆₀", "family": "infrared chalcogenide glasses", "design": {"base": "Te", "second": "Sb", "second_percent": 15, "third": "Ge", "third_percent": 25, "fourth": null, "fourth_percent": 0}, "nominal_atomic_percent": {"Ge": 25.0, "Sb": 15.0, "Te": 60.0}, "method": "One cell of this glass, which learned potentials quenched from the melt and DFT then relaxed. One cell's values scatter about the glass's. The melts were cooled under a load, which was chosen to bring six trial glasses near their measured densities. So fast a quench leaves more disorder than a real glass has, and the composition may really crystallise or unmix. VASP then calculated the cells in r²SCAN+rVV10 at one k-point, without spin. A cell counts as relaxed if no force is over 0.15 eV/Å. A learned potential proposes how the ions follow a strain or a field, and directions in which it slides are pinned. That can leave one cell's modulus a fifth too high. The moduli are Voigt's averages, an upper bound. Neighbours are counted within 0.4 Å of the sum of their covalent radii but not across four-membered rings, and their means are over the atoms. The mean bond length averages each kind of bond's median. The formation energy is from the elements' crystals and molecules, whose runs had their own cutoff and k-meshes, with no correction. The electrons' responses are plain r²SCAN's. The spectrum is of independent electrons on a finer mesh, with the empty bands raised by HSE06's shift. Tauc's line is fitted where α is 100,000 to 400,000 per cm. The index is at 1550 nm, from that spectrum alone. The index leaves out the defects' absorption, below the Tauc gap or under 0.25 eV in r²SCAN. A nearly gapless cell's index can be a fifth from the others'.", "check_against_measurements": {"summary": "Against measurements on chalcogenide films and glasses, this method's mean error, and its root-mean-square error in a change, were: density 3% low and 4% (32 cases, and 1 with no value); Young's modulus 14% low and 20% (32 cases); index 7% high and 11% (18 cases); dielectric constant κ 4% high and 24% (8 cases, and 2 with no value); Tauc gap 22% low and 29% (27 cases). Over amorphous materials of all sorts, they were 1% high and 2% for 50 bond lengths, and 1% high and 13% for 53 coordination numbers. Between like materials the Tauc gap did no better than predicting no change. There were too few cases to judge dielectric constant κ. No formation energy or thermal conductivity was compared.", "properties": {"density": {"bar": "met", "least_change_taken_as_resolved": "10%"}, "Young's modulus": {"bar": "missed, with an error in a change of 20%, against a bar of 13% and 44% for predicting no change", "least_change_taken_as_resolved": "22%"}, "refractive index": {"bar": "missed, with an error in a change of 11%, against a bar of 3.5% and 22% for predicting no change", "least_change_taken_as_resolved": "13%"}, "mean bond length": {"bar": "missed, with an error in a change of 2.7% among films, against a bar of 2% and 22% for predicting no change", "least_change_taken_as_resolved": "4%"}, "mean coordination number": {"bar": "missed, with an error in a change of 13% (15% among films), against a bar of 10% and 69% for predicting no change", "least_change_taken_as_resolved": "17%"}}, "failed": {"Tauc gap, between like materials": "an error in a change of 29%, against a bar of 9% and 24% for predicting no change"}}, "atoms_in_the_cell": {"Ge": 26, "Sb": 16, "Te": 62}, "density_g_per_cm3": 5.504, "youngs_modulus_gpa": 20.214, "mean_coordination": 2.654, "mean_bond_length_angstrom": 2.73, "formation_energy_ev_per_atom": 0.036, "static_dielectric_constant": 26.817, "refractive_index": 4.504, "tauc_gap_ev": 0.548, "bulk_modulus_gpa": 16.379, "shear_modulus_gpa": 7.809, "electronic_dielectric_constant": 15.311, "hse06_gap_between_levels_at_gamma_ev": 0.916, "failures": [], "structure_from_the_learned_potential": {"cubic_cell_side_angstrom": 15.051, "positions_angstrom": {"Ge": [[11.215, 3.178, 5.969], [3.801, 10.732, 12.093], [9.706, 10.439, 3.042], [6.194, 0.856, 11.881], [4.599, 4.037, 11.398], [1.208, 7.801, 14.361], [2.297, 5.34, 3.694], [13.022, 10.917, 13.309], [9.191, 9.351, 12.778], [14.681, 1.983, 2.185], [3.748, 4.902, 7.863], [10.81, 12.202, 10.902], [7.699, 13.711, 9.374], [5.942, 13.827, 5.592], [6.487, 10.282, 10.539], [5.304, 8.557, 8.551], [7.491, 10.448, 5.583], [12.25, 5.649, 8.994], [2.357, 6.285, 6.336], [1.623, 9.979, 13.135], [11.199, 11.085, 0.068], [10.915, 2.265, 2.372], [13.957, 7.89, 6.508], [11.101, 6.27, 2.057], [14.575, 9.885, 1.517], [8.538, 7.117, 4.678]], "Sb": [[9.703, 3.802, 12.306], [4.681, 4.613, 1.192], [7.601, 3.433, 4.438], [11.545, 14.399, 7.916], [14.951, 14.646, 5.749], [14.726, 13.136, 10.432], [5.134, 6.929, 12.609], [2.614, 12.016, 5.228], [13.342, 2.885, 10.811], [1.458, 9.96, 8.636], [1.752, 3.516, 14.503], [4.296, 13.659, 2.151], [7.133, 11.329, 0.215], [3.148, 2.352, 3.447], [1.008, 9.064, 3.635], [4.741, 1.253, 8.387]], "Te": [[11.822, 2.145, 13.039], [8.524, 11.247, 8.969], [12.239, 14.336, 5.189], [12.538, 11.306, 2.302], [11.391, 9.531, 11.446], [8.043, 11.693, 12.602], [14.546, 4.304, 1.008], [8.538, 5.301, 2.401], [10.941, 8.06, 4.101], [7.43, 0.242, 7.204], [13.531, 4.146, 7.339], [0.151, 1.586, 12.965], [4.818, 9.329, 14.162], [7.668, 7.816, 11.272], [9.507, 12.935, 0.97], [11.645, 7.834, 7.74], [3.729, 8.548, 6.32], [6.914, 13.593, 3.222], [3.513, 14.79, 5.445], [1.783, 5.86, 12.703], [9.586, 0.098, 10.597], [4.422, 2.057, 13.315], [1.853, 0.943, 1.283], [5.887, 5.973, 8.89], [0.67, 11.631, 14.942], [1.804, 14.84, 11.582], [4.986, 5.955, 3.692], [4.837, 3.129, 6.25], [7.083, 9.398, 3.253], [8.4, 0.314, 13.123], [6.656, 2.717, 10.033], [0.12, 2.28, 4.766], [12.174, 4.225, 3.612], [13.725, 7.899, 0.011], [0.556, 13.123, 3.524], [3.245, 8.576, 10.443], [2.126, 12.74, 8.719], [11.031, 6.186, 12.917], [5.371, 13.764, 10.59], [14.428, 10.357, 5.839], [5.234, 13.357, 14.58], [8.02, 8.373, 7.017], [9.402, 1.227, 4.212], [5.44, 11.594, 6.814], [0.591, 6.876, 8.266], [12.618, 13.47, 12.651], [2.605, 7.379, 1.524], [2.632, 3.231, 9.619], [6.764, 5.72, 14.555], [3.736, 10.981, 2.823], [9.633, 8.855, 0.269], [12.642, 0.455, 1.619], [9.153, 4.873, 6.448], [9.586, 11.931, 5.369], [13.887, 0.529, 9.016], [5.716, 2.111, 2.082], [14.448, 6.738, 4.18], [12.39, 11.846, 8.664], [9.275, 3.142, 0.539], [10.587, 3.672, 9.555], [13.349, 6.027, 11.411], [14.862, 9.984, 11.137]]}}, "structure_relaxed_by_dft": {"cubic_cell_side_angstrom": 15.247, "positions_angstrom": {"Ge": [[11.617, 3.227, 6.049], [3.971, 10.777, 12.523], [9.818, 10.068, 3.054], [6.265, 0.914, 12.104], [4.463, 4.055, 11.626], [1.096, 7.855, 14.578], [2.201, 5.31, 3.237], [13.221, 11.158, 13.504], [9.404, 9.503, 12.888], [14.906, 1.996, 2.181], [3.637, 4.995, 8.05], [10.89, 12.395, 11.005], [7.74, 13.959, 9.456], [6.063, 14.02, 5.651], [6.628, 10.47, 10.453], [5.35, 8.594, 8.777], [7.563, 10.42, 5.543], [12.331, 5.691, 9.145], [2.15, 6.469, 6.631], [1.689, 10.09, 13.493], [11.331, 11.45, 0.069], [11.082, 2.247, 2.431], [14.123, 8.098, 6.842], [10.988, 6.236, 2.086], [14.614, 9.974, 1.665], [8.505, 7.045, 4.791]], "Sb": [[9.791, 3.787, 12.393], [4.679, 4.631, 1.336], [7.828, 3.312, 4.676], [11.691, 14.748, 7.953], [15.125, 14.837, 5.771], [14.756, 13.356, 10.468], [5.88, 7.113, 12.699], [2.706, 12.224, 5.261], [13.59, 2.98, 11.139], [1.675, 10.096, 9.053], [1.602, 3.589, 14.541], [4.467, 13.847, 2.158], [7.427, 11.624, 0.189], [3.25, 2.484, 3.138], [0.853, 9.248, 3.848], [4.664, 1.399, 8.577]], "Te": [[12.077, 2.406, 13.37], [8.655, 11.556, 8.938], [12.419, 14.487, 5.235], [12.575, 11.433, 2.41], [11.607, 9.797, 11.523], [8.169, 11.813, 12.704], [14.759, 4.368, 1.076], [8.452, 5.171, 2.492], [10.992, 7.916, 4.252], [7.456, 0.304, 7.312], [13.772, 4.383, 7.415], [0.267, 1.65, 12.976], [5.26, 9.288, 14.402], [8.04, 8.171, 11.031], [9.692, 13.426, 0.805], [11.733, 7.933, 7.922], [3.715, 8.652, 6.626], [7.086, 13.762, 3.267], [3.642, 14.969, 5.482], [1.504, 5.931, 12.845], [9.603, 0.226, 10.642], [4.384, 1.999, 13.473], [1.837, 0.926, 1.195], [5.845, 6.001, 9.057], [0.644, 11.688, 0.07], [2.001, 14.676, 11.219], [4.807, 5.973, 3.828], [4.737, 3.219, 6.419], [7.126, 9.205, 3.292], [8.558, 0.27, 13.191], [6.616, 2.797, 10.267], [0.103, 2.275, 4.766], [12.328, 4.29, 3.557], [13.807, 8.035, 0.099], [0.592, 13.242, 3.585], [3.4, 8.629, 10.789], [2.393, 12.956, 8.965], [10.883, 6.289, 12.98], [5.489, 13.999, 10.8], [14.545, 10.531, 5.989], [5.323, 13.487, 14.768], [7.981, 8.377, 7.088], [9.602, 1.155, 4.284], [5.572, 11.71, 6.749], [0.519, 7.156, 8.693], [12.883, 13.711, 12.682], [2.58, 7.444, 1.491], [2.554, 3.212, 9.741], [7.638, 5.811, 14.36], [3.834, 11.188, 2.893], [9.704, 9.234, 0.293], [12.841, 0.485, 1.602], [9.432, 4.822, 6.513], [9.791, 11.715, 5.241], [14.06, 0.621, 9.032], [5.865, 2.146, 2.079], [14.633, 6.892, 4.53], [12.339, 12.117, 8.684], [9.387, 3.111, 0.635], [10.693, 3.691, 9.659], [13.345, 6.128, 11.57], [15.188, 10.248, 11.434]]}}, "run_times": ["melt and quench on a learned NEP in LAMMPS, and an anneal on PET-MAD-S 1.6, 6 runs (96 to 104 atoms): 1,135 to 1,583 s each on 4 vCPUs (AMD EPYC).", "r²SCAN+rVV10 relaxation in VASP, 5 runs (96 to 104 atoms): 1,068 to 2,344 s each on 16 vCPUs (AMD EPYC, Intel Xeon).", "r²SCAN response to a field in VASP, 3 runs (96 to 104 atoms): 2,784 to 4,110 s each on 16 vCPUs (AMD EPYC).", "r²SCAN+rVV10 force constants in VASP, 3 runs (96 to 104 atoms): 434 to 1,099 s each on 16 vCPUs (AMD EPYC).", "r²SCAN+rVV10 elastic constants in VASP, 5 runs (96 to 104 atoms): 1,196 to 2,015 s each on 16 vCPUs (AMD EPYC, Intel Xeon).", "HSE06 levels in VASP, 3 runs (96 to 104 atoms): 215 to 376 s each on 16 vCPUs (AMD EPYC, Intel Xeon).", "r²SCAN optical spectrum in VASP, 3 runs (96 to 104 atoms): 439 to 1,000 s each on 16 vCPUs (AMD EPYC, Intel Xeon)."]}